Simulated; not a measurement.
{"formula": "Ag2In2SeS3", "space_group": "C2", "property": "dielectric response", "method": {"name": "r²SCAN perturbation theory for the field, and r²SCAN+rVV10 finite displacements for the vibrations, at 0 K", "program": "dft", "known_error": "In our tests against measurements, in r²SCAN, electronic permittivities over 5, in transition metals' compounds, were typically 16% too high (12 crystals), and static ones under 20 in those compounds were 13% off (10, mostly measured at room temperature)."}, "notes": ["In our tests on crystals that have gaps under 1.5 eV and no Pb or Bi, the electronic permittivity was up to 40% off.", "The indices and the reflectance, at normal incidence, hold well below the gap and above the vibrations, and the polarisability is by Clausius and Mossotti's relation. A single permittivity is a mean over directions, and the single index and the reflectance follow from the mean electronic permittivity. The principal indices are listed lowest first, and the birefringence is their spread.", "Tensors have x along a and y in the plane of a and b, and a Born tensor is that of the atom at its site's listed position, with a row for each direction of the field. An element's sites are numbered in the structure's order.", "The listed frequencies are harmonic, at Γ and transverse, with each degenerate set given once. Stability away from Γ wasn't calculated.", "The static permittivity is for a cell that keeps its shape, so it leaves out any part from a piezoelectric strain.", "The remaining notes are on the crystal's structure and ground state.", "r²SCAN+rVV10 puts Cu's and Ag's filled d levels too high, so such a compound's gap is typically 0.6 to 1.1 eV too narrow, and can close."], "caution": "Some of these results are doubtful; see the notes after them.", "structure": {"cell": {"a": 12.831, "b": 5.874, "c": 5.975, "beta": 117.36}, "sites": [["Ag", "4c", 0.1349, 0, 0.865], ["In", "4c", 0.1249, 0.4865, 0.3767], ["Se", "2a", 0, 0.746, 0], ["S", "2b", 0, 0.2497, 0.5], ["S", "4c", 0.2479, 0.2333, 0.2634]], "relaxed_in": "r²SCAN+rVV10", "starting_structure": "a calculated one from the Open Quantum Materials Database"}, "values": {"static_permittivity": 10.0, "electronic_permittivity": 7.02, "ionic_permittivity": 3.03, "refractive_index": 2.65, "principal_refractive_indices": [2.626, 2.647, 2.676], "birefringence": 0.05, "reflectance_below_the_gap": 0.204, "electronic_polarisability_Å3_per_formula_unit": 31.9, "static_permittivity_tensor": [[10.3, 0, 0.3], [0, 9.82, 0], [0.3, 0, 9.99]], "electronic_permittivity_tensor": [[6.92, 0, 0.08], [0, 7.01, 0], [0.08, 0, 7.14]], "born_charges_e": [{"site": "Ag", "mean": 1.13, "tensor": [[1.08, 0.05, -0.04], [-0.01, 1.17, 0.06], [-0.02, -0.07, 1.15]]}, {"site": "In", "mean": 2.89, "tensor": [[2.97, 0.09, 0.1], [-0.1, 2.8, 0.23], [0.1, -0.27, 2.89]]}, {"site": "Se", "mean": -1.79, "tensor": [[-1.3, 0, -0.26], [0, -1.59, 0], [-0.35, 0, -2.48]]}, {"site": "S1", "mean": -2.09, "tensor": [[-2.77, 0, 0.47], [0, -1.86, 0], [0.5, 0, -1.66]]}, {"site": "S2", "mean": -2.08, "tensor": [[-2.02, 0.59, -0.16], [0.7, -2.25, 0.33], [-0.15, 0.35, -1.97]]}], "infrared_active_frequencies_cm-1": [20, 30, 48, 54, 68, 71, 110, 125, 139, 145, 200, 201, 221, 223, 231, 275, 280, 296, 316, 317, 323], "permittivity_that_each_adds": [0.11, 0.0, 0.02, 0.02, 0.01, 0.01, 0.1, 0.03, 0.0, 0.31, 0.2, 0.75, 0.19, 0.08, 0.1, 0.2, 0.33, 0.07, 0.14, 0.31, 0.04], "other_optical_frequencies_cm-1": [], "highest_polar_longitudinal_frequency_cm-1": 342}, "ground_state": {"method": "r²SCAN+rVV10", "program": "dft", "energy_above_hull_meV_per_atom": 7, "magnetic_order": "none"}, "notes_on_the_results": {"notes": ["Of the 3.03 that the ions add to the mean permittivity, 0.75 comes from the vibration at 201 cm⁻¹ (kinetic energy 41% S, 31% Se and 21% In), 0.33 from that at 280 cm⁻¹ (77% S and 20% In) and 0.31 from that at 317 cm⁻¹ (87% S and 13% In). The lowest vibration that adds 0.1 or more is at 20 cm⁻¹ (74% Ag), and adds 0.11. The polar vibrations' mean frequency, weighted by what each adds and taken over inverse squares, is 90 cm⁻¹.", "The lowest optical vibration's kinetic energy is 74% Ag, and the highest one's 95% S.", "The lowest vibration at Γ, at 20 cm⁻¹, is too near zero to tell whether the crystal would distort."]}, "run_times": {"this_property": ["r²SCAN+rVV10 finite-difference Γ-point phonons with their ground state (8 atoms, 200 k-points): 4.2 min on 16 vCPUs (AMD EPYC).", "r²SCAN DFPT permittivity and Born charges with their ground state (8 atoms, 200 k-points, 1,344-point k-mesh for the field's response in a reduced basis): 11 min on 16 vCPUs (AMD EPYC).", "Together these used 4.1 vCPU-hours."]}}